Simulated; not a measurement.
{"formula": "Nb2MnPd", "space_group": "P4/mmm", "property": "relaxed structure and formation energy", "method": {"name": "r²SCAN", "program": "dft", "known_error": "On magnetic metals in our tests, it missed measured formation enthalpies by 0.08 eV per atom and volumes by 2% on average. Its competing phases and elements may have used any of our builds. Put on one zero, their energies agreed within 0.13 meV per atom in nine of ten, but about one magnetic run in fifty ended in another state."}, "notes": ["A learned potential took the relaxation's first steps, and DFT finished it. No distortion of lower symmetry was looked for, except any that an order of spins or orbitals brings, so the crystal may be unstable against one.", "The hull is built from a list of measured and predicted phases of these elements, in the same method. Most of those were relaxed by a learned potential and then loosely by DFT, which in a few left the potential's cell as it was.", "In our tests the cohesive energies of 22 transition metals missed by 0.4 eV per atom on average, and a compound carries its elements' errors in proportion.", "The states at the Fermi level are averaged over about 0.1 eV.", "The formation energy is relative to bcc Nb, antiferromagnetic δ-Mn (lower in r²SCAN than its usual form) and fcc Pd (ferromagnetic in r²SCAN, unlike the real metal; the moments lower that metal by about 10 meV per Pd atom).", "Our list of phases has no other structure of this formula, so none was compared.", "r²SCAN can give a metal moments that are too large, or that the real one lacks, and can choose the wrong order."], "values": {"formation_energy_eV_per_atom": -0.143, "energy_above_hull_meV_per_atom": 129, "cohesive_energy_eV_per_atom": 5.19, "band_gap_eV": 0.0, "states_at_fermi_level_per_eV_per_atom": 0.47, "unenhanced_sommerfeld_coefficient_mJ_per_K2_per_mol_of_atoms": 1.1, "density_g_per_cm3": 8.94, "volume_Å3_per_atom": 16.12, "magnetic_order": "antiferromagnetic", "kind_of_order_is_decided_in_this_method": true, "net_moment_μB_per_formula_unit": 0.0, "dimensions_of_bonding": 3, "is_polar": false, "nearest_neighbours_Å": {"Nb–Mn": 2.81, "Pd–Pd": 2.83}, "neighbours": {"Nb": "4 Mn at 2.81 Å, 4 Nb at 2.83 Å and 4 Pd at 2.87 Å [cuboctahedron]", "Mn": "8 Nb at 2.81 Å and 4 Mn at 2.83 Å [cuboctahedron]", "Pd": "4 Pd at 2.83 Å and 8 Nb at 2.87 Å [cuboctahedron]"}, "lowest_mixture_of_other_formulas": [{"formula": "MnPd", "space_group": "P4/mmm", "share_of_atoms": 0.5, "formation_energy_eV_per_atom": -0.544, "structure_is_from": "the Materials Project"}, {"formula": "Nb", "share_of_atoms": 0.5}], "energy_above_that_mixture_meV_per_atom": 129}, "structure": {"cell": {"a": 2.829, "c": 8.057}, "sites": [["Nb", "2g", 0, 0, 0.2449], ["Mn", "1c", 0.5, 0.5, 0], ["Pd", "1d", 0.5, 0.5, 0.5]], "relaxed_in": "r²SCAN", "before_relaxation": {"source": "a calculated one from the Alexandria database", "space_group": "P4/mmm", "cell": {"a": 2.927, "c": 7.319}, "sites": [["Nb", "2g", 0, 0, 0.2202], ["Mn", "1c", 0.5, 0.5, 0], ["Pd", "1d", 0.5, 0.5, 0.5]]}}, "run_times": {"relaxation_and_ground_state": ["The learned potential PET-OMat, first guess at the structure, which DFT may not use (4 atoms): 7 s on 4 vCPUs (AMD EPYC).", "r²SCAN single point, 32 runs: from 4 s (4 atoms, 144 k-points, spin-polarised) to 42 s (8 atoms, 676 k-points, spin-polarised) on 4 vCPUs (AMD EPYC), summing to 7.0 min.", "r²SCAN single point, 2 runs (16 atoms, 192 k-points, spin-polarised, light settings): 20 to 23 s each on 16 vCPUs (AMD EPYC).", "r²SCAN relaxation, 3 runs (4 atoms): from 6 s (588 k-points, 5 steps) to 21 s (576 k-points, spin-polarised, 8 steps) on 4 vCPUs (AMD EPYC), summing to 44 s.", "r²SCAN relaxation, 4 runs: from 10 s (4 atoms, 3,468 k-points, 6 steps) to 20 s (4 atoms, 3,240 k-points, spin-polarised, 6 steps) on 16 vCPUs (AMD EPYC), summing to 57 s.", "r²SCAN single point (8 atoms, 384 k-points, spin-polarised, light settings): 2.1 min on 4 vCPUs (AMD EPYC).", "r²SCAN single point with band energies (8 atoms, 676 k-points, bands at 175 k-points, spin-polarised): 17 s on 16 vCPUs (AMD EPYC).", "Together these used 71 vCPU-minutes."]}}